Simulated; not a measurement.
{"material": "amorphous Sb₁₅Ge₁₁Te₇₄", "family": "selector and phase-change alloys", "design": {"base": "Te", "second": "Sb", "second_percent": 15, "third": "Ge", "third_percent": 11, "fourth": null, "fourth_percent": 0}, "nominal_atomic_percent": {"Ge": 11.0, "Sb": 15.0, "Te": 74.0}, "method": "One cell of this glass, which learned potentials quenched from the melt and DFT then relaxed. One cell's values scatter about the glass's. The melts were cooled under a load, which was chosen to bring six trial glasses near their measured densities. So fast a quench leaves more disorder than a real glass has, and the composition may really crystallise or unmix. The cells were relaxed in r²SCAN+rVV10 at one k-point, without spin, first by VASP and then more tightly by our DFT code, which moved this cell's atoms by up to 0.92 Å. The density, the neighbours, the spectrum and HSE06's levels are our DFT code's, of the cells as it left them. The moduli, the formation energy and any dielectric constant are VASP's, of the cells as VASP had left them. A cell counts as relaxed if no force is over 0.15 eV/Å. A learned potential proposes how the ions follow a strain or a field, and directions in which it slides are pinned. That can leave one cell's modulus a fifth too high. The moduli are Voigt's averages, an upper bound. Neighbours are counted within 0.4 Å of the sum of their covalent radii but not across four-membered rings, and their means are over the atoms. The mean bond length averages each kind of bond's median. The formation energy is from the elements' crystals and molecules, whose runs had their own cutoff and k-meshes, with no correction. The electrons' responses are plain r²SCAN's. The spectrum is our DFT code's, of independent electrons on a 2×2×2 mesh, with the empty bands raised by HSE06's shift. Tauc's line is fitted where α is 100,000 to 400,000 per cm. The index is at 1550 nm, from that spectrum alone. The index leaves out the defects' absorption, below the Tauc gap or under 0.25 eV in r²SCAN. A nearly gapless cell's index can be a fifth from the others'. In plain r²SCAN this cell's gap is 0.33 eV at Γ, but 0.03 eV on the spectrum's mesh, so a gap at Γ overstates its band gap.", "check_against_measurements": {"summary": "Against measurements on chalcogenide films and glasses, this method's mean error, and its root-mean-square error in a change, were: density 3% low and 4% (32 cases, and 1 with no value); Young's modulus 14% low and 20% (32 cases); index 7% high and 11% (18 cases); dielectric constant κ 4% high and 24% (8 cases, and 2 with no value); Tauc gap 22% low and 29% (27 cases). Over amorphous materials of all sorts, they were 1% high and 2% for 50 bond lengths, and 1% high and 13% for 53 coordination numbers. Between like materials the Tauc gap did no better than predicting no change. There were too few cases to judge dielectric constant κ. No formation energy or thermal conductivity was compared. The check didn't have our DFT code's relaxation, spectra and levels, so the errors with those are untested.", "properties": {"density": {"bar": "met", "least_change_taken_as_resolved": "10%"}, "Young's modulus": {"bar": "missed, with an error in a change of 20%, against a bar of 13% and 44% for predicting no change", "least_change_taken_as_resolved": "22%"}, "refractive index": {"bar": "missed, with an error in a change of 11%, against a bar of 3.5% and 22% for predicting no change", "least_change_taken_as_resolved": "13%"}, "mean bond length": {"bar": "missed, with an error in a change of 2.7% among films, against a bar of 2% and 22% for predicting no change", "least_change_taken_as_resolved": "4%"}, "mean coordination number": {"bar": "missed, with an error in a change of 13% (15% among films), against a bar of 10% and 69% for predicting no change", "least_change_taken_as_resolved": "17%"}}, "failed": {"Tauc gap, between like materials": "an error in a change of 29%, against a bar of 9% and 24% for predicting no change"}}, "atoms_in_the_cell": {"Ge": 11, "Sb": 16, "Te": 76}, "density_g_per_cm3": 5.699, "youngs_modulus_gpa": null, "mean_coordination": 2.602, "mean_bond_length_angstrom": 2.815, "formation_energy_ev_per_atom": 0.051, "refractive_index": 4.938, "tauc_gap_ev": 0.53, "bulk_modulus_gpa": null, "shear_modulus_gpa": null, "hse06_gap_between_levels_at_gamma_ev": 0.491, "failures": ["It gave no response to a field. As VASP had left it, its gap in r²SCAN is under 0.25 eV, which is too narrow for a finite field."], "structure_from_the_learned_potential": {"cubic_cell_side_angstrom": 15.123, "positions_angstrom": {"Ge": [[6.36, 12.674, 8.969], [5.87, 1.576, 3.803], [12.154, 14.338, 9.784], [3.575, 2.495, 13.572], [14.574, 8.752, 12.184], [3.403, 14.33, 10.043], [11.8, 1.472, 12.364], [13.237, 2.919, 4.313], [14.752, 3.588, 2.488], [6.563, 14.411, 0.482], [1.094, 5.373, 14.601]], "Sb": [[4.555, 1.122, 7.104], [8.291, 7.4, 5.923], [2.796, 13.705, 4.006], [7.52, 2.457, 12.974], [9.598, 2.855, 3.926], [5.532, 6.274, 13.364], [8.331, 5.759, 10.609], [4.718, 7.256, 4.909], [7.382, 6.821, 1.971], [14.193, 11.815, 3.571], [11.82, 10.205, 15.035], [14.565, 1.818, 14.141], [0.322, 15.117, 7.839], [2.689, 9.62, 14.529], [7.617, 9.838, 12.304], [12.46, 3.209, 8.418]], "Te": [[2.619, 9.098, 5.637], [10.702, 3.752, 0.816], [0.995, 10.878, 12.698], [10.22, 1.323, 14.634], [2.582, 8.278, 9.354], [0.054, 14.344, 4.298], [11.707, 8.68, 5.63], [11.476, 12.63, 3.31], [11.488, 4.747, 4.879], [4.852, 1.08, 1.316], [11.062, 8.296, 8.453], [3.102, 4.536, 1.129], [14.957, 8.945, 9.246], [1.156, 11.24, 7.958], [8.937, 14.504, 6.062], [2.75, 12.771, 0.862], [5.699, 11.906, 6.55], [8.625, 14.79, 2.027], [3.26, 1.742, 4.586], [8.935, 11.457, 14.473], [5.996, 7.787, 7.424], [11.072, 3.925, 11.132], [10.351, 6.898, 2.128], [6.473, 8.71, 14.643], [14.751, 2.744, 6.408], [12.153, 14.527, 7.11], [10.477, 7.663, 14.52], [14.136, 5.395, 9.107], [4.412, 11.398, 10.154], [12.535, 13.65, 12.794], [8.795, 2.078, 6.584], [14.608, 12.078, 0.758], [2.744, 10.826, 3.398], [9.982, 0.759, 10.443], [2.714, 5.58, 9.546], [13.09, 5.819, 11.671], [13.821, 8.097, 14.98], [3.127, 4.912, 6.88], [0.555, 14.579, 12.988], [6.638, 9.066, 3.607], [5.486, 12.159, 1.163], [6.109, 0.043, 9.667], [5.14, 3.395, 11.576], [2.301, 7.139, 13.024], [5.998, 7.528, 10.859], [12.247, 10.89, 9.097], [8.544, 11.059, 6.506], [14.807, 5.94, 5.853], [9.518, 5.627, 7.947], [6.84, 14.002, 4.17], [12.718, 14.303, 0.417], [0.455, 13.088, 9.934], [8.229, 5.305, 13.904], [9.98, 7.999, 11.398], [3.041, 13.384, 6.921], [6.634, 14.71, 12.996], [9.538, 13.553, 12.722], [7.316, 5.139, 4.361], [1.004, 1.659, 1.381], [12.234, 10.183, 12.057], [5.625, 3.796, 7.36], [2.462, 1.686, 8.972], [1.281, 5.339, 3.449], [1.215, 3.527, 12.599], [14.559, 8.669, 5.428], [10.864, 9.922, 2.742], [4.206, 7.038, 1.697], [5.127, 11.417, 12.796], [12.082, 11.71, 6.35], [3.365, 14.933, 12.783], [0.725, 9.075, 1.444], [13.409, 4.591, 0.458], [6.688, 3.214, 0.446], [13.94, 1.353, 10.05], [11.81, 0.922, 3.614], [8.809, 11.766, 9.2]]}}, "structure_relaxed_by_dft": {"cubic_cell_side_angstrom": 15.363, "positions_angstrom": {"Ge": [[6.526, 12.869, 9.104], [6.157, 1.556, 3.866], [12.405, 14.763, 9.904], [3.471, 2.794, 13.802], [15.235, 8.997, 12.617], [3.466, 14.693, 10.509], [11.951, 1.62, 12.588], [13.439, 2.939, 4.368], [14.81, 3.717, 2.487], [6.719, 14.823, 0.503], [0.885, 5.639, 14.704]], "Sb": [[4.737, 1.172, 7.438], [8.34, 7.332, 5.796], [3.002, 14.011, 4.312], [7.631, 2.559, 13.214], [9.799, 2.967, 3.983], [5.662, 6.32, 13.319], [8.344, 5.282, 10.281], [4.643, 7.311, 5.072], [7.21, 6.915, 1.922], [14.663, 12.028, 3.956], [12.295, 10.317, 0.058], [14.725, 1.946, 14.378], [0.297, 15.191, 7.914], [2.959, 10.173, 14.715], [7.87, 10.168, 13.069], [12.834, 3.227, 8.308]], "Te": [[2.631, 9.225, 5.724], [10.675, 3.991, 0.706], [0.941, 11.358, 13.138], [10.283, 1.504, 14.777], [2.662, 8.35, 9.634], [0.254, 14.643, 4.327], [11.799, 8.787, 5.938], [11.983, 12.86, 3.474], [11.765, 4.856, 4.888], [4.914, 1.082, 1.494], [10.869, 8.333, 8.565], [2.881, 4.871, 1.178], [15.313, 9.022, 9.673], [1.391, 11.351, 8.249], [9.033, 14.79, 6.204], [3.163, 12.796, 0.836], [5.906, 12.068, 6.669], [8.839, 15.131, 2.021], [3.561, 1.635, 4.769], [9.21, 11.974, 14.777], [6.145, 7.574, 7.478], [11.167, 3.775, 11.02], [10.086, 7.112, 2.111], [6.339, 8.804, 14.983], [15.068, 2.67, 6.392], [12.593, 14.675, 7.227], [10.572, 8.117, 14.936], [13.856, 5.778, 8.97], [4.881, 11.199, 10.253], [12.377, 12.671, 11.981], [8.851, 2.173, 6.573], [15.117, 11.978, 1.159], [2.991, 10.989, 3.554], [10.254, 0.833, 10.558], [2.634, 5.627, 9.884], [12.364, 6.282, 11.843], [14.401, 8.284, 15.226], [3.088, 4.967, 7.234], [0.438, 14.813, 13.546], [6.582, 9.033, 3.772], [5.912, 12.391, 1.063], [6.167, 15.35, 9.985], [5.148, 3.545, 11.837], [2.303, 7.384, 13.185], [6.533, 7.576, 10.952], [12.454, 10.754, 9.342], [8.774, 11.465, 6.56], [15.077, 5.933, 6.29], [9.759, 5.579, 7.805], [7.139, 14.249, 4.188], [13.011, 14.113, 14.27], [0.392, 13.242, 10.043], [8.247, 5.46, 14.18], [9.743, 7.406, 11.48], [3.104, 13.51, 7.14], [6.771, 15.071, 13.214], [9.429, 13.727, 12.605], [7.443, 5.104, 4.264], [0.975, 1.916, 1.344], [12.464, 9.639, 12.337], [5.645, 3.879, 7.493], [2.57, 1.606, 9.224], [1.074, 5.552, 3.327], [0.984, 3.665, 12.772], [14.572, 8.672, 6.036], [11.261, 10.301, 2.785], [3.86, 7.444, 1.681], [5.439, 11.73, 12.89], [12.278, 11.862, 6.71], [3.362, 0.162, 13.133], [1.034, 9.492, 1.586], [13.386, 4.725, 0.47], [6.702, 3.452, 0.355], [14.261, 1.383, 10.1], [12.018, 0.987, 3.589], [9.013, 12.05, 9.288]]}}, "structure_as_vasp_had_left_it": {"cubic_cell_side_angstrom": 15.364, "positions_angstrom": {"Ge": [[6.519, 12.852, 9.097], [5.996, 1.548, 3.877], [12.314, 14.601, 9.869], [3.476, 2.732, 13.768], [15.362, 9.096, 12.498], [3.326, 14.612, 10.306], [11.935, 1.372, 12.692], [13.423, 2.985, 4.408], [14.936, 3.779, 2.639], [6.648, 14.794, 0.566], [0.98, 5.718, 14.772]], "Sb": [[4.652, 1.109, 7.336], [8.366, 7.34, 5.799], [2.854, 13.859, 4.17], [7.615, 2.498, 13.249], [9.779, 2.982, 3.964], [5.761, 6.387, 13.28], [8.426, 5.379, 10.296], [4.696, 7.244, 5.032], [7.261, 6.93, 1.838], [14.379, 12.004, 3.712], [12.178, 10.283, 0.036], [14.702, 2.093, 14.42], [0.116, 15.186, 7.833], [2.911, 10.09, 14.813], [8.127, 10.124, 13.179], [12.772, 3.163, 8.427]], "Te": [[2.667, 9.176, 5.723], [10.775, 4.077, 0.727], [1.156, 11.396, 13.023], [10.32, 1.527, 14.907], [2.604, 8.351, 9.556], [0.109, 14.545, 4.292], [11.882, 8.864, 5.816], [11.713, 12.876, 3.4], [11.724, 4.897, 4.873], [4.859, 1.145, 1.429], [11.054, 8.388, 8.486], [3.008, 4.843, 1.116], [15.233, 9.048, 9.603], [1.422, 11.379, 8.175], [9.0, 14.823, 6.21], [3.017, 12.855, 0.843], [5.886, 12.033, 6.655], [8.757, 15.176, 2.084], [3.379, 1.529, 4.714], [9.212, 11.98, 15.049], [6.149, 7.505, 7.482], [11.134, 3.489, 11.154], [10.226, 7.16, 2.015], [6.381, 8.829, 14.985], [14.997, 2.722, 6.493], [12.485, 14.704, 7.168], [10.5, 8.055, 14.749], [13.921, 5.668, 9.179], [4.944, 11.125, 10.267], [12.536, 13.069, 12.617], [8.877, 2.204, 6.587], [14.928, 11.989, 0.874], [2.88, 10.865, 3.488], [10.119, 0.792, 10.609], [2.705, 5.626, 9.797], [12.685, 6.08, 11.714], [14.347, 8.291, 14.966], [3.07, 4.946, 7.127], [0.512, 14.941, 13.734], [6.646, 9.027, 3.76], [5.736, 12.44, 1.289], [6.062, 15.312, 9.957], [5.2, 3.501, 11.816], [2.309, 7.495, 13.159], [6.779, 7.701, 10.969], [12.486, 10.908, 9.248], [8.771, 11.451, 6.579], [15.067, 5.975, 6.062], [9.829, 5.586, 7.811], [7.05, 14.243, 4.227], [13.107, 14.169, 15.182], [0.281, 13.203, 9.959], [8.276, 5.425, 14.208], [10.106, 7.372, 11.39], [3.098, 13.454, 7.058], [6.737, 15.021, 13.295], [9.538, 13.842, 12.986], [7.487, 5.126, 4.242], [0.893, 1.882, 1.396], [12.498, 10.24, 12.363], [5.611, 3.798, 7.345], [2.499, 1.585, 9.116], [1.257, 5.549, 3.535], [1.018, 3.763, 12.801], [14.677, 8.732, 5.875], [11.03, 10.235, 2.784], [4.076, 7.336, 1.698], [5.601, 11.622, 12.872], [12.291, 11.876, 6.56], [3.206, 0.112, 12.93], [0.896, 9.396, 1.519], [13.532, 4.831, 0.628], [6.658, 3.403, 0.375], [14.206, 1.257, 10.12], [12.046, 1.043, 3.525], [9.044, 12.084, 9.285]]}}, "notes_on_the_results": {"why_null": "Values of youngs_modulus_gpa, bulk_modulus_gpa and shear_modulus_gpa that aren't known to be sound are left out."}, "run_times": ["melt and quench on a learned NEP in LAMMPS, and an anneal on PET-MAD-S 1.6, 6 runs (97 to 103 atoms): 865 to 1,026 s each on 4 vCPUs (AMD EPYC).", "r²SCAN+rVV10 relaxation in our DFT code, 6 runs (97 to 103 atoms): 92 to 551 s each on 8 vCPUs (AMD EPYC, Intel Xeon).", "r²SCAN optical spectrum and HSE06 levels in our DFT code, 6 runs (97 to 103 atoms): 127 to 366 s each on 16 vCPUs (AMD EPYC, Intel Xeon)."]}